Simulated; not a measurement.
{"formula": "Tl2AgCuI4", "space_group": "I-42m", "property": "electric field gradients and quadrupole couplings", "method": {"name": "r²SCAN+rVV10", "program": "dft", "known_error": "In our tests on 74 crystals, 83 quadrupole couplings of various elements lay typically 10% from the measured ones, and within 25% four times in five, though small ones can be far off."}, "notes": ["The gradients are for atoms at rest. Vzz is the tensor's principal value of largest size. A coupling is the size of eQVzz/h, for the isotope's tabulated quadrupole moment Q (Stone, IAEA, INDC(NDS)-0833, 2021).", "Spin–orbit coupling is left out, which can move the gradients at and beside Tl and I. In our tests it moved some heavy elements' by next to nothing, and Bi's in Bi₂Se₃ by over half.", "We haven't compared a gradient at Tl with measurement, so the known error doesn't cover it.", "The remaining notes are on the crystal's structure and ground state.", "r²SCAN binds monovalent Cu in halides too weakly against divalent Cu and the metal, by 0.3 to 0.5 eV for each Cu atom in our tests against measurement. So it makes the real CuCl, CuBr and CuI unstable, and halides with less Cu too stable.", "r²SCAN+rVV10 puts Cu's and Ag's filled d levels too high, so such a compound's gap is typically 1 to 2 eV too narrow, and can close.", "With spin–orbit coupling a gap in r²SCAN+rVV10 is usually too narrow, so it needn't be nearer the real one than the gap without."], "structure": {"cell": {"a": 8.273, "c": 7.448}, "sites": [["Tl", "4c", 0, 0.5, 0], ["Ag", "2a", 0, 0, 0], ["Cu", "2b", 0, 0, 0.5], ["I", "8i", 0.1731, 0.1731, 0.2713]], "relaxed_in": "r²SCAN+rVV10", "starting_structure": "a calculated one from the Alexandria database"}, "values": {"sites": {"Tl": {"Vzz_1e21_V_per_m2": -4.35, "asymmetry": 0.27}, "Ag": {"Vzz_1e21_V_per_m2": -4.03, "asymmetry": 0.0}, "Cu": {"Vzz_1e21_V_per_m2": -0.87, "asymmetry": 0.0, "Vzz_axis": "along c", "isotope": "63Cu", "quadrupole_coupling_size_MHz": 4.62, "highest_NQR_line_MHz": 2.31}, "I": {"Vzz_1e21_V_per_m2": 9.87, "asymmetry": 0.22, "isotope": "127I", "quadrupole_coupling_size_MHz": 164, "highest_NQR_line_MHz": 48.8}}}, "ground_state": {"method": "r²SCAN+rVV10", "program": "dft", "energy_above_hull_meV_per_atom": 21, "magnetic_order": "none"}, "notes_on_the_results": {"notes": ["By Löwdin's projections, Cu's d orbitals hold 9.92 electrons, and dxy + dx²−y² − (dxz + dyz)/2 − dz² is +0.01, with z along the axis of Vzz. These counts move charge from anions to cations, so they compare only between sites with like neighbours, and to about 0.03 electron. A positive imbalance makes Vzz more positive, but uneven p orbitals, which aren't counted, often outweigh it."]}, "run_times": {"this_property": ["r²SCAN+rVV10 single point with electric field gradients (8 atoms, 192 k-points): 27 s on 4 vCPUs (AMD EPYC).", "r²SCAN+rVV10 single point (8 atoms, 192 k-points): 34 s on 4 vCPUs (AMD EPYC).", "Together these used 4.1 vCPU-minutes."]}}